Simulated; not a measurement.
{"formula": "RbCoH3", "space_group": "P6_3/mmc", "property": "magnetic ground state among collinear orders", "method": {"name": "r²SCAN", "program": "dft", "known_error": "On metals of V to Ni other than oxides and halides in our tests, it told rightly whether a magnet has a net moment or is an antiferromagnet in 82 of 96, made strong magnets' net moments 14% too large on average, and gave moments to 13 of 22 that have no magnetic order. Its competing phases and elements may have used any of our builds. Put on one zero, their energies agreed within 0.13 meV per atom in nine of ten, but about one magnetic run in fifty ended in another state."}, "notes": ["The moments are spins alone, and a site's is that within a sphere whose radius is about 0.4 of its atom's shortest bond.", "Plain r²SCAN's moments in the antiferromagnetic metals that we tested were about right where the measured ones are large, but 1 to 2 μB too high where those are about 2 μB or less. Plain r²SCAN also gives moments, small or large, to many metals that have no magnetic order."], "caution": "Some of these results are doubtful; see the notes after them.", "values": {"magnetic_order": "antiferromagnetic", "kind_of_order_is_decided_in_this_method": false, "net_moment_μB_per_formula_unit": 0.0, "site_moments_μB": {"Co": [0.95, -0.95]}, "list_of_orders": [{"order": "parallel spins", "energy_meV_per_magnetic_atom": 0}, {"order": "the ground state's order (spins opposed in none of the Co–Co pairs at 2.29 Å and 2/3 at 5.86 Å)", "energy_meV_per_magnetic_atom": 3.6}, {"order": "spins opposed in half of the Co–Co pairs at 2.29 Å and 2/3 at 5.86 Å", "energy_meV_per_magnetic_atom": 109}, {"order": "spins opposed in half of the Co–Co pairs at 2.29 Å and none at 5.86 Å", "energy_meV_per_magnetic_atom": 110}]}, "structure": {"cell": {"a": 5.86, "c": 4.589}, "sites": [["Rb", "2c", "1/3", "2/3", 0.25], ["Co", "2a", 0, 0, 0], ["H", "6h", 0.8789, 0.7578, 0.25]], "relaxed_in": "r²SCAN", "starting_structure": "a calculated one, made by putting other elements into a structure from the Materials Project or the Crystallography Open Database and relaxing it with the learned potential PET-OMat"}, "ground_state": {"method": "r²SCAN", "program": "dft", "energy_above_hull_meV_per_atom": 0}, "notes_on_the_results": {"notes": ["The lowest orders lie so close that the rougher and the final runs rank them differently, so the kind of order isn't decided.", "By their coarse meshes of k-points, the list's energies can be several meV off.", "Spins are parallel out to 4.59 Å, and opposed in 2/3 of the Co–Co pairs at 5.86 Å and in 2/3 at 6.29 Å. The spins form alternating (100) layers, 5.1 Å apart.", "This is the lowest state found from seven collinear starts. The list's distances and energies, per Co, are from rougher runs with fewer k-points, on the structure relaxed from parallel spins. With the full k-points, and relaxed only where that promised a gain, this state lies 1.2 meV per Co below parallel spins. Relaxing this order promised next to no gain, so its structure is the one to which the parallel start relaxed. The list leaves out the state without moments, which lies at +380.", "The ground state's bands, in r²SCAN, touch or overlap only slightly, and that functional can close a real gap."]}}